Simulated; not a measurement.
{"formula": "TlYSn2Br8", "space_group": "P2/m", "property": "Bader charges", "method": {"name": "r²SCAN+rVV10, with Bader's analysis of the density", "program": "our DFT code", "known_error": "In our tests on over 100 crystals, our DFT code's and VASP's mean charges of an element differed by 0.01 e in the median, and by about 0.3 e at most, in perchlorates, where our DFT code's match a calculation with all the electrons."}, "notes": ["Sites are numbered by element in the order of the structure's list, and are given only where an element's atoms differ by 0.05 e or more.", "A Bader charge is not an oxidation state: in a salt it's usually smaller, and in an alloy it also counts how the atoms share the space.", "Our own script averages the atoms' charges, and gives any maximum of the density on a bond between two like atoms of a non-metal or metalloid to those atoms.", "The values leave out spin–orbit coupling.", "The remaining notes are on the crystal's structure and ground state.", "The gap of a halide in r²SCAN+rVV10 is typically 25 to 35% too narrow, by our tests."], "structure": {"cell": {"a": 6.704, "b": 8.906, "c": 7.079, "beta": 91.08}, "sites": [["Tl", "1a", 0, 0, 0], ["Y", "1b", 0, 0.5, 0], ["Sn", "2l", 0.5, 0.2489, 0.5], ["Br", "2m", 0.2618, 0, 0.6228], ["Br", "2n", 0.2256, 0.5, 0.6691], ["Br", "4o", 0.2559, 0.2797, 0.1473]], "relaxed_in": "r²SCAN+rVV10", "starting_structure": "a calculated one from the Alexandria database"}, "values": {"mean_charges_e": {"Tl": 0.69, "Y": 2.09, "Sn": 1.23, "Br": -0.66}, "charges_of_unlike_sites_e": {"Br1": -0.6, "Br2": -0.68, "Br3": -0.67}, "mean_basin_volumes_Å3": {"Tl": 31.3, "Y": 14.9, "Sn": 24.3, "Br": 40.0}}, "ground_state": {"method": "r²SCAN+rVV10", "program": "our DFT code", "energy_above_hull_meV_per_atom": 69, "magnetic_order": "none"}, "run_times": {"this_property": ["Our DFT code, r²SCAN+rVV10 single point with Bader charges (12 atoms, 96 k-points): 12 s on 16 vCPUs (Intel Xeon)."]}}